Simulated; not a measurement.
{"formula": "B4C", "space_group": "R-3m", "property": "shifts of the vibrations at Γ with pressure", "method": {"name": "harmonic modes at Γ, from force constants by perturbation theory in r²SCAN, in cells with 2% less and more volume, with the shape and atoms relaxed", "program": "The DFT code, with our own scripts for the modes and their slopes", "known_error": "In our tests on 14 insulators without moments, half of 62 measured slopes, all under 10 cm⁻¹ per GPa, were met within 0.4, and nine in ten within 1.1."}, "notes": ["A Grüneisen parameter is −d ln ν/d ln V, and a slope is that times the frequency over the bulk modulus, both at zero pressure and 0 K.", "Polar modes are taken at their transverse frequencies.", "In our tests, two codes' Grüneisen parameters differed by up to 0.15 for lines above 170 cm⁻¹, and mostly by up to 0.4 for those from 90 to 150, and none under 90 was compared.", "The remaining notes are on the crystal's structure and ground state.", "A real form can lie above another if it is made at high pressure or temperature. DFT can also misrank two forms, as r²SCAN puts rutile above anatase, and hcp Co above bcc.", "The gap in r²SCAN is typically 20 to 30% too narrow, by our tests."], "structure": {"cell": {"a": 5.632, "c": 12.076}, "sites": [["B", "18h", 0.1079, 0.8921, 0.3861], ["B", "18h", 0.166, 0.834, 0.1404], ["C", "3a", 0, 0, 0], ["C", "6c", 0, 0, 0.1098]], "relaxed_in": "r²SCAN", "starting_structure": "a calculated one from the Alexandria database"}, "values": {"highest_mode_slope_cm-1_per_GPa": 4.2, "highest_mode_gruneisen_parameter": 0.57, "least_gruneisen_parameter_of_modes_from_50_cm-1": -0.03, "modes": [{"frequency_cm-1": 439, "symmetry": "A2u", "allowed_in": "infrared", "gruneisen_parameter": -0.03, "slope_cm-1_per_GPa": -0.1, "kinetic_energy_and_motion": "C 71%, B 29%; shifts C₃ groups"}, {"frequency_cm-1": 490, "symmetry": "A2g", "allowed_in": "neither Raman nor infrared", "gruneisen_parameter": 0.13, "slope_cm-1_per_GPa": 0.3, "kinetic_energy_and_motion": "B 100%"}, {"frequency_cm-1": 494, "symmetry": "Eg", "allowed_in": "Raman", "gruneisen_parameter": 0.33, "slope_cm-1_per_GPa": 0.7, "kinetic_energy_and_motion": "C 56%, B 44%; turns C₃ groups"}, {"frequency_cm-1": 509, "symmetry": "Eu", "allowed_in": "infrared", "gruneisen_parameter": 0.41, "slope_cm-1_per_GPa": 0.9, "kinetic_energy_and_motion": "C 66%, B 34%"}, {"frequency_cm-1": 533, "symmetry": "Eg", "allowed_in": "Raman", "gruneisen_parameter": 0.1, "slope_cm-1_per_GPa": 0.2, "kinetic_energy_and_motion": "B 99%"}, {"frequency_cm-1": 535, "symmetry": "Eu", "allowed_in": "infrared", "gruneisen_parameter": 0.98, "slope_cm-1_per_GPa": 2.2, "kinetic_energy_and_motion": "B 98%"}, {"frequency_cm-1": 583, "symmetry": "A1u", "allowed_in": "neither Raman nor infrared", "gruneisen_parameter": 0.91, "slope_cm-1_per_GPa": 2.3, "kinetic_energy_and_motion": "B 100%"}, {"frequency_cm-1": 626, "symmetry": "Eu", "allowed_in": "infrared", "gruneisen_parameter": 0.62, "slope_cm-1_per_GPa": 1.6, "kinetic_energy_and_motion": "B 85%, C 15%"}, {"frequency_cm-1": 695, "symmetry": "A1g", "allowed_in": "Raman", "gruneisen_parameter": 1.17, "slope_cm-1_per_GPa": 3.5, "kinetic_energy_and_motion": "B 100%; stretches B–B"}, {"frequency_cm-1": 715, "symmetry": "A2u", "allowed_in": "infrared", "gruneisen_parameter": 1.61, "slope_cm-1_per_GPa": 4.9, "kinetic_energy_and_motion": "B 100%; stretches B–B"}, {"frequency_cm-1": 724, "symmetry": "Eu", "allowed_in": "infrared", "gruneisen_parameter": 0.4, "slope_cm-1_per_GPa": 1.2, "kinetic_energy_and_motion": "B 53%, C 47%"}, {"frequency_cm-1": 752, "symmetry": "Eg", "allowed_in": "Raman", "gruneisen_parameter": 1.07, "slope_cm-1_per_GPa": 3.4, "kinetic_energy_and_motion": "B 97%; stretches B–B"}, {"frequency_cm-1": 760, "symmetry": "A1g", "allowed_in": "Raman", "gruneisen_parameter": 0.79, "slope_cm-1_per_GPa": 2.5, "kinetic_energy_and_motion": "B 98%"}, {"frequency_cm-1": 792, "symmetry": "Eu", "allowed_in": "infrared", "gruneisen_parameter": 1.0, "slope_cm-1_per_GPa": 3.4, "kinetic_energy_and_motion": "B 82%, C 18%"}, {"frequency_cm-1": 796, "symmetry": "Eg", "allowed_in": "Raman", "gruneisen_parameter": 1.43, "slope_cm-1_per_GPa": 4.9, "kinetic_energy_and_motion": "B 81%, C 19%"}, {"frequency_cm-1": 817, "symmetry": "Eu", "allowed_in": "infrared", "gruneisen_parameter": 1.03, "slope_cm-1_per_GPa": 3.6, "kinetic_energy_and_motion": "B 83%, C 17%; stretches B–B"}, {"frequency_cm-1": 818, "symmetry": "Eg", "allowed_in": "Raman", "gruneisen_parameter": 0.91, "slope_cm-1_per_GPa": 3.2, "kinetic_energy_and_motion": "B 94%; stretches B–B"}, {"frequency_cm-1": 824, "symmetry": "A2g", "allowed_in": "neither Raman nor infrared", "gruneisen_parameter": 0.68, "slope_cm-1_per_GPa": 2.4, "kinetic_energy_and_motion": "B 100%"}, {"frequency_cm-1": 853, "symmetry": "A2u", "allowed_in": "infrared", "gruneisen_parameter": 1.44, "slope_cm-1_per_GPa": 5.2, "kinetic_energy_and_motion": "B 96%"}, {"frequency_cm-1": 865, "symmetry": "A1u", "allowed_in": "neither Raman nor infrared", "gruneisen_parameter": 1.18, "slope_cm-1_per_GPa": 4.3, "kinetic_energy_and_motion": "B 100%; stretches B–B"}, {"frequency_cm-1": 902, "symmetry": "A2u", "allowed_in": "infrared", "gruneisen_parameter": 0.85, "slope_cm-1_per_GPa": 3.3, "kinetic_energy_and_motion": "B 95%; stretches B–B"}, {"frequency_cm-1": 981, "symmetry": "Eg", "allowed_in": "Raman", "gruneisen_parameter": 1.42, "slope_cm-1_per_GPa": 6.0, "kinetic_energy_and_motion": "B 86%; stretches B–B and B–C"}, {"frequency_cm-1": 989, "symmetry": "A1g", "allowed_in": "Raman", "gruneisen_parameter": 1.16, "slope_cm-1_per_GPa": 4.9, "kinetic_energy_and_motion": "B 97%; stretches B–B"}, {"frequency_cm-1": 993, "symmetry": "Eu", "allowed_in": "infrared", "gruneisen_parameter": 1.52, "slope_cm-1_per_GPa": 6.5, "kinetic_energy_and_motion": "B 88%; stretches B–B and B–C"}, {"frequency_cm-1": 1081, "symmetry": "Eg", "allowed_in": "Raman", "gruneisen_parameter": 1.25, "slope_cm-1_per_GPa": 5.8, "kinetic_energy_and_motion": "B 99%; stretches B–B"}, {"frequency_cm-1": 1088, "symmetry": "A1g", "allowed_in": "Raman", "gruneisen_parameter": 1.41, "slope_cm-1_per_GPa": 6.6, "kinetic_energy_and_motion": "B 99%; stretches B–B"}, {"frequency_cm-1": 1165, "symmetry": "A1g", "allowed_in": "Raman", "gruneisen_parameter": 0.46, "slope_cm-1_per_GPa": 2.3, "kinetic_energy_and_motion": "C 93%; stretches C–C symmetrically"}, {"frequency_cm-1": 1726, "symmetry": "A2u", "allowed_in": "infrared", "gruneisen_parameter": 0.57, "slope_cm-1_per_GPa": 4.2, "kinetic_energy_and_motion": "C 98%; stretches C–C antisymmetrically"}], "bulk_modulus_GPa": 234, "percent_change_of_axes_for_1_percent_of_volume": {"a": 0.33, "c": 0.34}}, "measured": ["Measured: bulk modulus 247 GPa.", "Measured: bulk modulus 248 GPa."], "ground_state": {"method": "r²SCAN", "program": "dft", "energy_above_hull_meV_per_atom": 78, "magnetic_order": "none"}, "notes_on_the_results": {"notes": ["A separate calculation of its harmonic spectrum, by frozen waves, found no imaginary mode at its own wavevectors.", "The remaining notes are on the crystal's structure and ground state.", "The crystal lies 78 meV per atom above another structure of this formula, one from the Materials Project in space group Cm."]}, "run_times": {"this_property": ["r²SCAN relaxation in a fixed cell, 5 runs (15 atoms, 7×7×7 k-mesh): from 4 s (1 step) to 8 s (4 steps) on 16 vCPUs, summing to 27 s.", "r²SCAN DFPT Γ-point phonons with their ground state, 3 runs (15 atoms, 175 k-points): 14 to 15 s each on 16 vCPUs (AMD EPYC), summing to 43 s.", "Together these used 19 vCPU-minutes."]}}